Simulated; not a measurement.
{"formula": "C10H18FN7STe", "space_group": "P-1", "property": "relaxed structure and formation energy", "method": {"name": "r²SCAN+rVV10", "program": "dft", "known_error": "On molecular and organic crystals with hydrogen in our tests, none with a Hubbard U, it put 14 formation energies 0.1 eV per atom below their measured enthalpies, and made volumes 5% too small, on average. Its competing phases and elements may have used any of our builds. Put on one zero, their energies agreed within 0.13 meV per atom in nine of ten, but about one magnetic run in fifty ended in another state."}, "notes": ["The values with spin–orbit coupling rest on a further run, with no atom moved. All the others leave it out.", "The hull is built from a list of measured and predicted phases of these elements, in the same method. Most of those were relaxed by a learned potential and then loosely by DFT, which in a few left the potential's cell as it was.", "The formation energy leaves out zero-point energy, which matters with so much hydrogen.", "The cohesive energy is relative to free atoms, and not to free molecules.", "An organic compound can lie far above the hull and still keep, since its bonds change only over high barriers.", "The groups are judged by their atoms' distances, and leave out bonds to metals.", "A label such as C1 counts that element's sites, in the structure's order.", "Our list of phases has no other structure of this formula, so none was compared.", "In a crystal of molecules, the gap in r²SCAN+rVV10 was typically 35 to 45% narrower than by G₀W₀ in our tests."], "values": {"formation_energy_eV_per_atom": -0.021, "energy_above_hull_meV_per_atom": 324, "cohesive_energy_eV_per_atom": 4.21, "band_gap_eV": 2.31, "gap_is_direct": false, "least_direct_gap_eV": 2.32, "density_g_per_cm3": 1.81, "volume_Å3_per_atom": 10.0, "magnetic_order": "none", "formation_energy_with_spin_orbit_eV_per_atom": -0.02, "band_gap_with_spin_orbit_eV": 2.3, "least_direct_gap_with_spin_orbit_eV": 2.31, "covalent_groups_of_non_metals_per_formula_unit": {"C4FN4Te": 1, "C6H18N3S": 1}, "dimensions_of_bonding": 0, "is_polar": false, "nearest_neighbours_Å": {"C–H": 1.09, "C–N": 1.16, "N–S": 1.63, "N–Te": 2.01, "Te–F": 2.14}, "neighbours": {"C1 and C6": "1 N at 1.16 Å and 1 C at 1.43 Å (N–C–C 177 to 178°)", "C2, C4, C7, C8, C9 and C10": "3 H at 1.09 to 1.10 Å and 1 N at 1.46 to 1.47 Å", "C3 and C5": "1 N at 1.30 Å and 2 C at 1.43 to 1.46 Å", "H1, H2, H3, H4, H5, H6, H7, H8, H9, H10, H11, H12, H13, H14, H15, H16, H17 and H18": "1 C at 1.09 to 1.10 Å", "N1 and N4": "1 C at 1.16 Å", "N2 and N5": "1 C at 1.30 Å and 1 Te at 2.01 to 2.07 Å (C–N–Te 109 to 110°)", "N3, N6 and N7": "2 C at 1.46 to 1.47 Å (111 to 115° apart) and 1 S at 1.63 to 1.70 Å", "Te": "2 N at 2.01 and 2.07 Å and 1 F at 2.14 Å", "S": "3 N (2 at 1.63 and 1 at 1.70 Å)", "F": "1 Te at 2.14 Å"}, "lowest_mixture_of_other_formulas": [{"formula": "(NH4)2S", "space_group": "Fm-3m", "share_of_atoms": 0.289, "formation_energy_eV_per_atom": -0.377, "structure_is_from": "OQMD"}, {"formula": "NH4F·NH3", "space_group": "Pca2_1", "share_of_atoms": 0.263, "formation_energy_eV_per_atom": -0.725, "structure_is_from": "the Materials Project"}, {"formula": "C", "share_of_atoms": 0.224}, {"formula": "C3H6N6", "space_group": "P2_1/c", "share_of_atoms": 0.197, "formation_energy_eV_per_atom": -0.23}, {"formula": "Te", "share_of_atoms": 0.026}], "energy_above_that_mixture_meV_per_atom": 324}, "structure": {"cell": {"a": 7.608, "b": 9.65, "c": 10.768, "alpha": 77.31, "beta": 82.47, "gamma": 82.49}, "sites": [["C", "2i", -0.0009, 0.3243, 0.4062], ["C", "2i", 0.077, 0.7591, 0.1238], ["C", "2i", 0.1168, 0.7836, 0.5388], ["C", "2i", 0.1858, 0.0658, 0.8488], ["C", "2i", 0.2482, 0.8134, 0.6139], ["C", "2i", 0.2605, 0.7366, 0.7426], ["C", "2i", 0.2628, 0.3698, 0.0659], ["C", "2i", 0.3222, 0.3211, 0.596], ["C", "2i", 0.4643, 0.5917, 0.2996], ["C", "2i", 0.4782, 0.1884, 0.983], ["H", "2i", 0.0986, 0.7877, 0.0193], ["H", "2i", 0.1236, 0.6469, 0.1563], ["H", "2i", 0.0957, 0.0094, 0.8116], ["H", "2i", 0.1486, 0.8253, 0.1654], ["H", "2i", 0.1929, 0.0207, 0.9509], ["H", "2i", 0.1719, 0.4643, 0.0346], ["H", "2i", 0.1915, 0.2882, 0.1327], ["H", "2i", 0.224, 0.2456, 0.6078], ["H", "2i", 0.2617, 0.4284, 0.5559], ["H", "2i", 0.3179, 0.0563, 0.7963], ["H", "2i", 0.3665, 0.4, 0.1128], ["H", "2i", 0.3508, 0.637, 0.3563], ["H", "2i", 0.4147, 0.1047, 0.0529], ["H", "2i", 0.4339, 0.2909, 0.5294], ["H", "2i", 0.4227, 0.5876, 0.2079], ["H", "2i", 0.4127, 0.7801, 0.9766], ["H", "2i", 0.4697, 0.8494, 0.1041], ["H", "2i", 0.4947, 0.5172, 0.6505], ["N", "2i", 0.0876, 0.414, 0.3567], ["N", "2i", 0.1098, 0.855, 0.4213], ["N", "2i", 0.1117, 0.2158, 0.8296], ["N", "2i", 0.2739, 0.6713, 0.8455], ["N", "2i", 0.3558, 0.9081, 0.5598], ["N", "2i", 0.3499, 0.3149, 0.9538], ["N", "2i", 0.3936, 0.3145, 0.7178], ["Te", "2i", 0.2969, 0.9926, 0.3743], ["S", "2i", 0.2289, 0.3434, 0.8347], ["F", "2i", 0.1761, 0.0432, 0.1995]], "relaxed_in": "r²SCAN+rVV10", "before_relaxation": {"source": "a measured one from the Crystallography Open Database", "space_group": "P-1", "cell": {"a": 7.798, "b": 9.802, "c": 10.904, "alpha": 78.56, "beta": 82.13, "gamma": 84.81}, "sites": [["C", "2i", 0.0049, 0.3229, 0.4041], ["C", "2i", 0.0656, 0.7568, 0.1293], ["C", "2i", 0.115, 0.7841, 0.5409], ["C", "2i", 0.1824, 0.07, 0.8397], ["C", "2i", 0.2458, 0.8138, 0.6128], ["C", "2i", 0.2543, 0.7391, 0.7415], ["C", "2i", 0.2733, 0.3674, 0.0629], ["C", "2i", 0.325, 0.3219, 0.5986], ["C", "2i", 0.459, 0.5948, 0.2966], ["C", "2i", 0.4725, 0.1863, 0.9796], ["H", "2i", 0.0906, 0.7901, 0.0382], ["H", "2i", 0.0965, 0.6564, 0.1493], ["H", "2i", 0.1035, 0.0209, 0.8035], ["H", "2i", 0.1335, 0.8061, 0.1738], ["H", "2i", 0.1873, 0.0265, 0.9283], ["H", "2i", 0.1987, 0.4509, 0.0362], ["H", "2i", 0.2032, 0.2964, 0.1185], ["H", "2i", 0.2346, 0.2556, 0.6108], ["H", "2i", 0.2749, 0.4167, 0.5714], ["H", "2i", 0.2986, 0.0646, 0.7929], ["H", "2i", 0.3629, 0.3913, 0.1085], ["H", "2i", 0.3643, 0.6245, 0.3564], ["H", "2i", 0.4088, 0.1141, 0.0389], ["H", "2i", 0.4175, 0.2992, 0.534], ["H", "2i", 0.4171, 0.6001, 0.215], ["H", "2i", 0.429, 0.7913, 0.9828], ["H", "2i", 0.4851, 0.8478, 0.0984], ["H", "2i", 0.4999, 0.5014, 0.6713], ["N", "2i", 0.0937, 0.4097, 0.3575], ["N", "2i", 0.1092, 0.8531, 0.4263], ["N", "2i", 0.1188, 0.2167, 0.8313], ["N", "2i", 0.2642, 0.6791, 0.8416], ["N", "2i", 0.3546, 0.9056, 0.5607], ["N", "2i", 0.3564, 0.3122, 0.9511], ["N", "2i", 0.3975, 0.3132, 0.7189], ["Te", "2i", 0.2971, 0.9884, 0.3794], ["S", "2i", 0.2398, 0.3397, 0.8356], ["F", "2i", 0.1812, 0.0376, 0.2085]]}}, "measured": ["Measured at 173 K: a = 7.798 Å, b = 9.802 Å, c = 10.904 Å, α = 78.56°, β = 82.13° and γ = 84.81° (Semenov et al., Organometallics, 2014; COD 4084223). The relaxed volume is 5.8% smaller. In the measured cell, the relaxed fractional coordinates put every atom but H within 0.12 Å of its measured place, and every H within 0.26 Å. A measured place of H is often rough, above all where it was found with X-rays, which hardly see H and put it too near the atom that it is bonded to."], "notes_on_the_results": {"notes": ["DFT reaches this structure both by itself and after a learned potential has taken the relaxation's first steps. No distortion of lower symmetry was looked for, except any that an order of spins or orbitals brings, so the crystal may be unstable against one.", "Its volume ends 6% smaller than in the measured structure from which it began. The calculation leaves out thermal and zero-point expansion.", "The strongest bonds, judged by their lengths, form separate C₆H₁₈N₃S and C₄N₄TeF groups, and the shortest contact between those is H–F at 2.22 Å. Between atoms other than H it is N–N at 2.98 Å.", "The formation energy is relative to graphite, H₂ molecules, N₂ molecules, trigonal Te, orthorhombic S₈ and F₂ molecules.", "No moments survive from a start with parallel spins.", "The band gap is indirect, from the zone-boundary point k = (0, 0.5, 0.5) to the zone-boundary point k = (0, 0, 0.5). The least direct gap lies at the zone-boundary point k = (0, 0.5, 0.5). Here k is in the reciprocal axes of the conventional cell."]}, "run_times": {"relaxation_and_ground_state": ["The learned potential PET-MAD, first guess at the structure, which DFT may not use (76 atoms): 77 s on 4 vCPUs (AMD EPYC).", "r²SCAN+rVV10 single point, 3 runs (76 atoms): from 7 s (8 k-points) to 27 s (18 k-points, spin-polarised) on 16 vCPUs, summing to 53 s.", "r²SCAN+rVV10 relaxation, 4 runs (76 atoms): from 28 s (18 k-points, 2 steps) to 56 s (60 k-points, 2 steps) on 16 vCPUs, summing to 2.6 min.", "r²SCAN+rVV10 single point with band energies, 2 runs (76 atoms, 18 k-points): 17 s (bands at 31 k-points) and 20 s (bands at 66 k-points) on 16 vCPUs (AMD EPYC).", "r²SCAN+rVV10+SOC single point with band energies (76 atoms, 8 k-points, bands at 13 k-points): 23 s on 16 vCPUs (Intel Xeon).", "Together these used 77 vCPU-minutes."]}}